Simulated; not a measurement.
{"material": "amorphous Ti₅₀Zr₃₅Ta₁₅ oxide", "nominal_atomic_percent": {"O": 67.48, "Ta": 4.88, "Ti": 16.26, "Zr": 11.38}, "how_its_cells_were_made": "The learned potential PET-MAD-S 1.6 cooled 6 melts of about 100 atoms (starting temperature 3500 to 4200 K) at 77 to 230 K/ps, with its pressure corrected to DFT's, to 45% of their starting temperature, and then to 300 K in a few ps. VASP, in r²SCAN+rVV10 without spin, then relaxed each glass's atoms and volume at 0 K. Springs kept the hot anions from pairing. So fast a quench leaves more disorder than a real glass has, and the composition may really crystallise or unmix.", "cell": "Number 4 of 6. One cell's values scatter about the glass's.", "atoms_in_the_cell": {"O": 69, "Ta": 6, "Ti": 16, "Zr": 11}, "structure": {"method": "A learned potential's quench, last relaxed in r²SCAN+rVV10 by our DFT code.", "cubic_cell_side_angstrom": 10.758, "positions_angstrom": {"O": [[10.33, 8.5, 7.96], [4.85, 7.12, 0.38], [1.38, 7.9, 6.19], [1.41, 2.25, 6.69], [4.08, 7.33, 8.19], [2.11, 10.67, 7.45], [6.24, 5.61, 1.66], [7.13, 1.82, 8.97], [2.04, 5.44, 4.61], [0.34, 10.38, 5.26], [8.74, 7.5, 10.49], [8.28, 2.89, 3.25], [2.92, 8.95, 0.76], [10.5, 2.05, 1.82], [5.53, 2.21, 3.05], [4.07, 6.45, 5.82], [6.15, 5.74, 6.87], [3.34, 3.64, 5.94], [2.96, 1.94, 8.72], [0.72, 10.4, 2.58], [5.03, 2.88, 7.66], [0.55, 3.18, 9.27], [7.21, 1.11, 1.4], [9.19, 6.35, 7.37], [9.06, 10.07, 1.93], [9.08, 8.69, 5.05], [7.63, 7.63, 2.02], [5.99, 10.39, 4.06], [9.12, 1.41, 10.31], [3.69, 1.23, 4.77], [10.54, 8.13, 3.25], [4.22, 9.45, 9.41], [2.16, 5.25, 8.22], [1.94, 6.87, 2.63], [6.98, 7.58, 4.52], [9.27, 5.68, 2.21], [0.34, 4.95, 6.36], [3.94, 0.14, 2.24], [7.54, 5.21, 9.51], [5.61, 4.66, 4.38], [3.95, 9.16, 5.7], [10.09, 2.64, 5.36], [6.9, 2.17, 5.36], [8.45, 0.23, 4.24], [8.36, 5.28, 4.93], [8.06, 3.52, 7.11], [2.1, 3.11, 3.68], [5.88, 9.29, 1.23], [3.06, 3.57, 10.58], [10.36, 0.38, 7.91], [1.27, 0.56, 10.23], [9.58, 9.84, 10.06], [0.73, 4.51, 1.16], [0.41, 8.69, 0.64], [0.05, 6.05, 9.61], [7.8, 0.22, 7.05], [4.66, 7.21, 3.47], [4.74, 4.8, 9.25], [5.14, 0.39, 7.12], [2.69, 6.08, 10.71], [2.67, 9.14, 3.57], [1.61, 7.96, 9.13], [4.7, 1.11, 10.47], [0.03, 4.34, 3.65], [8.54, 3.76, 0.71], [5.81, 3.33, 0.17], [3.58, 4.59, 2.33], [6.31, 8.66, 7.01], [7.17, 10.03, 9.64]], "Ta": [[8.44, 3.39, 5.11], [1.4, 4.72, 10.11], [1.1, 3.61, 5.32], [7.78, 5.28, 7.71], [4.37, 10.23, 0.52], [1.03, 1.46, 8.61]], "Ti": [[5.69, 7.44, 2.0], [3.24, 7.78, 9.84], [9.88, 3.64, 2.14], [5.72, 6.29, 5.0], [1.76, 5.0, 2.81], [1.43, 8.64, 2.16], [7.03, 1.29, 3.23], [4.44, 2.74, 9.61], [4.08, 10.38, 4.02], [7.46, 2.36, 0.07], [8.48, 0.26, 8.9], [6.55, 1.65, 7.19], [10.47, 8.12, 9.81], [10.01, 9.96, 3.82], [0.66, 9.71, 6.87], [4.67, 9.06, 7.45]], "Zr": [[4.14, 3.3, 3.91], [8.03, 5.81, 0.68], [8.84, 6.98, 3.75], [3.47, 1.65, 6.77], [7.92, 9.22, 0.57], [2.73, 7.44, 4.67], [0.53, 6.55, 7.53], [7.34, 9.59, 5.45], [4.06, 5.14, 7.44], [4.53, 5.06, 0.54], [10.56, 0.28, 0.82]]}}, "density": {"method": "The volume that VASP's r²SCAN+rVV10 gave after the learned potential's quench.", "known_error": "It was 4% from the measured density (root mean square) in 45 oxide glasses and dense films.", "g_per_cm3": 5.28}, "thermal_conductivity": {"method": "Calculated by the harmonic theory of Allen and Feldman, in r²SCAN+rVV10 without spin, by our plane-wave PAW DFT code. That relaxed the cell's atoms again at its volume, to 0.003 eV/Å, and found its force constants by perturbation theory, at 500 eV and Γ. They were interpolated to 4×4×4 wavevectors, with the long-ranged forces of the Born charges. A mode's diffusivity sums its couplings to the others by the heat flux, and we gave that sum's delta function a Gaussian's standard deviation of 1.2 meV, which is four spacings of the lower half of the modes. The modes have Bose–Einstein statistics, and the structure is frozen at every temperature. Anharmonicity, the long free paths of sound waves, any electrons' heat and a film's interfaces are left out.", "known_error": "It usually reads low, and it failed its check on films. For about 55 bulk oxide glasses at room temperature, it gave a median 0.8 of the measured value, and 0.65 to 1.1 for eight in ten. About a quarter of those were measured as diffusivities, which we multiplied by our own heat capacities. For 19 oxide and nitride films the median was 0.8 too, but that range was 0.5 to 1.6, and it predicted the changes between one laboratory's films no better than assuming none. In–Zn and In–Ga–Zn oxides read 0.45 to 0.75, and no oxide of Hf or Zr could be checked. Other temperatures are nearly unchecked, and the cold values can be much lower still, as Si₃N₄'s was at 100 K.", "at_300_k_w_per_m_k": 0.955, "along_x_y_and_z_at_300_k_w_per_m_k": [0.895, 0.916, 1.05], "by_temperature_w_per_m_k": {"100 K": 0.423, "150 K": 0.623, "200 K": 0.771, "250 K": 0.878, "300 K": 0.955, "400 K": 1.05, "500 K": 1.11, "600 K": 1.14}}, "dielectric_response": {"method": "Perturbation theory in r²SCAN+rVV10 by our DFT code, on a shifted 2×2×2 mesh, with the ions' part from the harmonic modes at Γ. One soft mode can dominate that part in a cell.", "known_error": "These weren't themselves checked against measurements. In 356 oxide cells both constants were a median 2% above those of a method in VASP, whose static constant erred by about 25% against measured oxides. That one was 1.6 to 1.8 times too high for five of nine films with much La or Zr, and only 0.4 to 0.6 of the four highest measured constants, those of Nb₂O₅, SrTa₂O₆, LaLuO₃ and a bismuth borate.", "electronic_dielectric_constant": 5.02, "static_dielectric_constant": 24.7, "mean_born_charges_e": {"O": -2.59, "Ta": 6.14, "Ti": 5.22, "Zr": 5.31}}, "notes_on_the_results": {"remarks": ["1 of the 6 melts showed Bragg peaks at first, and ended amorphous only when cooled again, faster."]}, "run_times": ["r²SCAN+rVV10 relaxation, perturbation theory with a field and Allen–Feldman sums in our DFT code (102 atoms): 623 s on 16 vCPUs (AMD EPYC)."]}